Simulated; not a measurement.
{"formula": "K2TlTeS", "space_group": "P2_1/m", "property": "band gap", "method": {"name": "HSE06, without phonons or spin–orbit coupling, but for the values that name the coupling", "program": "dft", "known_error": "In our tests HSE06 closed several narrow gaps, of up to 0.3 eV, and an optical one of 0.75 eV. A zero can also be false where the real crystal has a lower symmetry."}, "notes": ["The calculation keeps the crystal's symmetry, so it could miss a gap that needs orbitals or charges to order, or atoms to pair."], "structure": {"cell": {"a": 7.875, "b": 5.497, "c": 7.641, "beta": 91.72}, "sites": [["K", "2e", 0.0037, 0.25, 0.2058], ["K", "2e", 0.4552, 0.25, 0.1396], ["Tl", "2e", 0.6778, 0.25, 0.5561], ["Te", "2e", 0.2765, 0.25, 0.5973], ["S", "2e", 0.7615, 0.25, 0.8833]], "relaxed_in": "r²SCAN+rVV10", "starting_structure": "a calculated one from the Alexandria database"}, "values": {"band_gap_eV": 0.0, "band_gap_with_spin_orbit_eV": 0.0}, "ground_state": {"method": "r²SCAN+rVV10", "program": "dft", "energy_above_hull_meV_per_atom": 28, "band_gap_eV": 0.0, "band_gap_with_spin_orbit_eV": 0.0, "magnetic_order": "none"}, "notes_on_the_results": {"notes": ["When HSE06 is made self-consistent with spin–orbit coupling, there is still no gap."]}, "run_times": {"this_property": ["HSE06 single point with band energies (10 atoms, 54 k-points, bands at 9 k-points): 32 s on 16 vCPUs (Intel Xeon).", "r²SCAN+SOC single point with band energies (10 atoms, 90 k-points, with a search for the band edges over many further k-points): 22 s on 16 vCPUs (Intel Xeon).", "HSE06+SOC single point with band energies (10 atoms, 54 k-points, bands at 3 k-points): 3.7 min on 32 vCPUs (Intel Xeon).", "r²SCAN single point (10 atoms, 32 k-points): 13 s on 4 vCPUs (Intel Xeon).", "r²SCAN single point (10 atoms, 280 k-points): 18 s on 16 vCPUs (Intel Xeon).", "r²SCAN single point with band energies (10 atoms, 144 k-points, bands at 214 k-points): 21 s on 16 vCPUs (Intel Xeon).", "Together these used 2.4 vCPU-hours."]}}